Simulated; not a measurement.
{"formula": "Rb3CaF6", "space_group": "P-1", "property": "band gap", "method": {"name": "HSE06, without phonons or spin–orbit coupling", "program": "dft", "known_error": "We have no test on such magnets, and in our tests on 44 magnetic insulators of 3d metals HSE06 missed the measured gap by 0.7 eV on average."}, "notes": ["The least direct gap is taken within one spin.", "Coordinates of k are in the reciprocal axes of the conventional cell.", "The remaining notes are on the crystal's structure and ground state.", "r²SCAN can choose the wrong magnetic order, or give one to a crystal that really has none."], "caution": "The crystal's structure or ground state is in some doubt; see the notes after the results.", "values": {"band_gap_eV": 2.49, "gap_type": "indirect", "valence_top_at": "zone-boundary point k = (0, 0.5, −0.5)", "conduction_bottom_at": "zone-boundary point k = (−0.5, 0.5, 0.5)", "least_direct_gap_eV": 2.57, "least_direct_gap_at": "zone-boundary point k = (0.5, 0, 0)", "sizes_of_the_largest_moments_within_atomic_spheres_μB": {"F": 0.48}}, "structure": {"cell": {"a": 5.605, "b": 6.646, "c": 6.813, "alpha": 95.77, "beta": 113.6, "gamma": 114.42}, "sites": [["Rb", "1a", 0, 0, 0], ["Rb", "2i", 0.4591, 0.1866, 0.7283], ["Ca", "1g", 0, 0.5, 0.5], ["F", "2i", 0.0595, 0.7848, 0.3389], ["F", "2i", 0.2285, 0.7715, 0.8261], ["F", "2i", 0.501, 0.6025, 0.6179]], "relaxed_in": "r²SCAN", "starting_structure": "a calculated one from the Alexandria database"}, "ground_state": {"method": "r²SCAN", "program": "dft", "energy_above_hull_meV_per_atom": 70, "band_gap_eV": 0.9, "magnetic_order": "ferromagnetic", "kind_of_order_is_decided_in_this_method": false}, "notes_on_the_results": {"notes": ["Both edges belong to the minority spin.", "The remaining notes are on the crystal's structure and ground state.", "The magnetic order is undecided, since the lowest states are too close to rank with confidence."]}, "run_times": {"this_property": ["HSE06 single point with band energies (10 atoms, 36 k-points, bands at 11 k-points, spin-polarised): 28 s on 16 vCPUs (Intel Xeon)."]}}